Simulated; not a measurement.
{"formula": "Sc6MgRu5", "space_group": "Immm", "property": "orbital make-up of the electronic states", "method": {"name": "r²SCAN, with Löwdin's projections of the states", "program": "our DFT code", "known_error": "In our tests on 61 crystals, our DFT code and VASP agreed within 0.05 eV on a centre and 1 point on a share nine times in ten, but another choice of orbitals often changes a share by 10 to 60% of itself, and typically moves a centre by 0.1 eV, or by 0.3 for an early metal's d and 0.7 for a metal's p."}, "notes": ["Our DFT code projects the states on free atoms' orbitals, made orthogonal by Löwdin's method, and our own script averages over energy, so counts and shares are approximate.", "A shell's centre is the mean energy of the middle 80% of its filled states, over all its element's atoms, and its marks are the means around their 10% and 90% points. Its count includes its share of the bonds, so a formally empty shell has one too.", "Energies are from the Fermi level, and states are counted down to −12 eV, or −17 for Sc 3d. A shell may have gaps between its marks, so its centre is a mean and needn't be a level. Weight in a distant band can pull a mark far out, and the centre too.", "Densities of states are of both spins, and are converged to about 5%, except beside narrow peaks and in dips. Those at the Fermi level are averaged over about 0.1 eV, so beside a steep edge they take in its tail.", "The rest of the states lies in shells that aren't named, such as most elements' outer s, or in no orbital, as between the atoms. Most metals' empty p shells aren't projected on, so their neighbours' counts and shares take in part of that weight.", "The d shell of Sc is wide enough to take in part of the neighbours' states, so its weight in the filled states and at the Fermi level can be too high."], "structure": {"cell": {"a": 4.6, "b": 6.529, "c": 13.612}, "sites": [["Sc", "4g", 0, 0.2708, 0], ["Sc", "8l", 0, 0.2389, 0.3257], ["Mg", "2b", 0, 0.5, 0.5], ["Ru", "2c", 0.5, 0.5, 0], ["Ru", "4i", 0, 0, 0.1605], ["Ru", "4j", 0.5, 0, 0.3325]], "relaxed_in": "r²SCAN", "starting_structure": "a calculated one from the Alexandria database"}, "values": {"filled_shells": {"Sc 3d": {"electrons_per_atom": 1.8, "centre_eV": -1.81, "lower_mark_eV": -3.2, "upper_mark_eV": -0.4}, "Ru 4d": {"electrons_per_atom": 7.6, "centre_eV": -1.76, "lower_mark_eV": -3.0, "upper_mark_eV": -0.7}}, "states_at_the_fermi_level_per_eV_per_atom": 0.57, "mean_states_per_eV_per_atom_in_ranges_from_the_fermi_level": {"−1.5 to 0 eV": 1.22, "−0.3 to 0 eV": 0.6, "0 to 0.3 eV": 0.45, "0 to 1.5 eV": 0.37}, "shares_at_the_fermi_level_percent": {"Sc 3d": 46, "Ru 4d": 27, "the rest": 28}, "states_at_the_fermi_level_per_eV_per_atom_of_its_element": {"Sc 3d": 0.52, "Ru 4d": 0.36}}, "ground_state": {"method": "r²SCAN", "program": "our DFT code", "energy_above_hull_meV_per_atom": 11, "magnetic_order": "none"}, "notes_on_the_results": {"notes": ["Within 1.5 eV of the Fermi level the density of states, per eV and atom and averaged over about 0.1 eV, is highest (1.95) at the lower end of that range. Within 1.5 eV of the Fermi level it is lowest (0.17) at +1.25 eV."]}, "run_times": {"this_property": ["Our DFT code, r²SCAN single point with density of states (12 atoms, 8×8×8 k-mesh, 15×15×15 k-mesh for the density of states): 57 s on 16 vCPUs (AMD EPYC)."]}}